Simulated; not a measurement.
{"formula": "Ca4ZnGa3", "space_group": "Pmm2", "property": "surface energy and work function", "of": {"face": "(0 0 1)", "terminations": ["Ca, with Ga at 0.96 Å beneath it as cut", "Ca, with Ga at 0.89 Å, Ga at 2.45 Å, Ca at 3.33 Å, Ca at 5.73 Å and Zn at 6.74 Å beneath it as cut"]}, "method": {"name": "r²SCAN on a slab", "program": "dft", "known_error": "In our r²SCAN tests, work functions were 0.2 eV too low on average and up to 0.7 (37 faces of 16 crystals), and five elements' mean surface energies within 21% of measurement; compounds' are untested."}, "notes": ["The surface stress is rough: in our test on one face of a metal, it went from 0.8 to 1.9 N/m with the mesh and the thickness.", "The slab's two sides differ, so its energy and stress are their means, and any pair of numbers is in the order of the terminations.", "The slab is bare and stoichiometric. A learned potential (PET-OMat) chose its cut and starting positions, from which r²SCAN relaxed it, with its middle held. A reconstruction may have been missed, and no other thickness was tried."], "structure": {"cell": {"a": 4.058, "b": 4.434, "c": 11.458}, "sites": [["Ca", "1a", 0, 0, 0], ["Ca", "1b", 0, 0.5, 0.2904], ["Ca", "1c", 0.5, 0, 0.4987], ["Ca", "1d", 0.5, 0.5, 0.7903], ["Zn", "1a", 0, 0, 0.7021], ["Ga", "1b", 0, 0.5, 0.5823], ["Ga", "1c", 0.5, 0, 0.213], ["Ga", "1d", 0.5, 0.5, 0.077]], "relaxed_in": "r²SCAN", "starting_structure": "a calculated one from the Alexandria database", "slab": {"atoms": 8, "thickness_A": 11.5, "surface_cell": {"a": 4.06, "b": 4.43, "gamma": 90.0}}}, "values": {"mean_surface_energy_J_per_m2": 0.53, "work_function_eV": [2.65, 2.7], "mean_tensile_surface_stress_averaged_over_directions_N_per_m": 0.9, "outer_atoms_move_out_from_slab_middle_A": [{"Ca": -0.02}, {"Ca": -0.01}]}, "ground_state": {"method": "r²SCAN", "program": "dft", "energy_above_hull_meV_per_atom": 18, "magnetic_order": "none"}, "notes_on_the_results": {"notes": ["The cut breaks 22.2 Ca–Ca (3.84 Å) and 11.1 Ca–Ga (3.27 to 3.34 Å) bonds per nm², for the two new faces together.", "Another cut of this face gives 0.53 J/m², as the mean of its two sides."]}, "run_times": {"this_property": ["The learned potential PET-OMat, first guess at the structure, which DFT may not use (8 atoms): 11 s on 4 vCPUs (AMD EPYC).", "The learned potential PET-OMat, screening and relaxations of candidate slabs, 3 runs (at most 112 atoms): from 36 s (1 face) to 3.6 min (13 faces) on 16 vCPUs (AMD EPYC), summing to 5.0 min.", "r²SCAN relaxation in a fixed cell, 4 runs (cell with vacuum): from 7 s (8 atoms, 81 k-points, 3 steps) to 86 s (24 atoms, 36 k-points, 5 steps) on 16 vCPUs, summing to 2.5 min.", "r²SCAN single point, 2 runs (8 atoms, 182 k-points, cell with vacuum): 69 to 75 s each on 4 vCPUs (Intel Xeon).", "r²SCAN single point, 5 runs: from 12 s (8 atoms, 1,092 k-points) to 56 s (24 atoms, 65 k-points, cell with vacuum) on 16 vCPUs, summing to 2.5 min.", "Together these used 2.8 vCPU-hours.", "These runs were for 4 cuts of its faces together."]}}